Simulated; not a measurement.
{"formula": "Sc6Ni5Al", "space_group": "Cmmm", "property": "optical response and colour of a metal", "method": {"name": "r²SCAN", "program": "dft", "known_error": "In our tests on 21 metals, its reflectance near 633 nm missed the measured one by 4 percentage points in the median, but by 19 to 28 in copper, TiN and AuAl₂, and in an earlier test by 38 in VN."}, "notes": ["The spectrum is that of independent particles, without local fields or spin–orbit coupling. The free electrons' damping isn't calculated, but taken as 0.1 eV. The transitions between bands are smeared by 0.1 eV, and their lifetimes, which would smooth peaks and dips, are left out.", "A reflectance is a flat surface's at normal incidence, and the colour is that of its mirror reflection in daylight. They and ε are means over polarisations. The film is free-standing and has that mean ε, and the sunlight is AM1.5G. The sphere is far smaller than the wavelength, and a value for a range is a mean over photon energy. The dip is the lowest clear local minimum from 390 to 750 nm, and its place is only rough.", "The lowest plasmon is taken as the first energy at which ε₁ rises through zero with an ε₂ under 2, or under 5 if that zero is sharp. The strongest peak of energy loss can lie far higher. Over 8 eV ε₁ often grazes zero, so the plasmon can be many eV wide, and another zero could have counted. Its energy hasn't been tested against measurement."], "values": {"unscreened_plasma_energy_of_free_electrons_eV": 4.69, "least_unscreened_plasma_energy_over_polarisations_eV": 4.38, "polarisation_of_plasmon_and_onset": "along a", "lowest_plasmon_eV": 13.85, "interband_onset_eV": null, "reflectance_percent": {"450 nm": 42, "550 nm": 37, "633 nm": 37, "650 nm": 37}, "permittivity_at_633_nm": {"ε1": 1.6, "ε2": 8.7}, "dip_in_reflectance": {"wavelength_nm": 610, "reflectance_percent": 36}, "interband_ε2": {"0.5 eV": 53, "0.75 eV": 32, "1 eV": 16, "1.25 eV": 11, "1.5 eV": 7.4, "2 eV": 8.6, "3 eV": 13, "5 eV": 8.4}, "colour_CIELAB": {"L*": 68, "a*": 1, "b*": -5, "C*": 5}, "sunlight_absorbed_by_an_opaque_piece_percent": 43, "daylight_through_a_10_nm_film_percent": 41, "width_of_hyperbolic_range_eV": 0.0, "absorption_of_a_small_sphere_in_water_um2_per_um3": {"400 to 700 nm": 17, "700 to 1350 nm": 11}, "mean_interband_ε2_from_800_to_2500_nm": 21}, "structure": {"cell": {"a": 4.497, "b": 13.568, "c": 6.391}, "sites": [["Sc", "4k", 0, 0, 0.2355], ["Sc", "8n", 0, 0.3279, 0.2469], ["Ni", "2b", 0.5, 0, 0], ["Ni", "4i", 0, 0.1685, 0], ["Ni", "4j", 0, 0.1503, 0.5], ["Al", "2c", 0.5, 0, 0.5]], "relaxed_in": "r²SCAN", "starting_structure": "a calculated one from the Alexandria database"}, "ground_state": {"method": "r²SCAN", "program": "dft", "energy_above_hull_meV_per_atom": 39, "magnetic_order": "none"}, "notes_on_the_results": {"notes": ["The free electrons' plasma energy is 4.69 eV (4.9 along a, 4.4 along b and 4.8 along c). The plasmon is given for light polarised along a, where the crystal conducts best. That polarisation's ε₁ first rises through zero at 1.80 eV, but with an ε₂ of 7.1 that is too damped to count as a plasmon. The lowest zero that is sharp, or has little loss, is the plasmon at 13.85 eV.", "Up to 8 eV, the mean ε₂ of the transitions between bands has a local peak of 13 at 2.9 eV. For light polarised along a, the ε₂ of the transitions between bands is already over 1 at 0.3 eV, the lowest energy that is looked at, so no onset is given. A clear window, in which it stays under 1 just above the plasmon, is looked for only where the plasmon lies under 5 eV.", "At 633 nm, depending on the polarisation, it reflects 33% along a, 38% along b and 39% along c, a contrast of 6 points.", "Between 0.5 and 5 eV, a small sphere of it in water absorbs with its most prominent peak at 1.66 eV, where its cross-section for each volume is 23 μm² per μm³ and ε is −2.7 + 6.5i for the polarisation that absorbs most. By 5 eV that cross-section has risen further, to 64. The sphere's plasmon needs ε₁ near −3.5 and a small ε₂."]}, "run_times": {"this_property": ["r²SCAN single point with independent-particle optics (12 atoms, 320 k-points, 80-point k-mesh for the optics, 196 bands, k·p interpolation between the k-points): 2.3 min on 4 vCPUs (AMD EPYC)."]}}